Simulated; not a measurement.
{"formula": "C7H5Br2NO", "space_group": "P2_12_12_1", "property": "band gap", "method": {"name": "HSE06, without phonons or spin–orbit coupling, but for the values that name the coupling", "program": "dft", "known_error": "In our tests on crystals of molecules or rare-gas atoms, HSE06's gap was 2 to 4.6 eV narrower than our G₀W₀'s and 3.8 narrower than one measured band gap, though 0.3 above one edge of absorption."}, "values": {"band_gap_eV": 4.92, "gap_type": "direct", "valence_top_at": "Γ", "conduction_bottom_at": "Γ", "least_direct_gap_eV": 4.92, "band_gap_with_spin_orbit_eV": 4.91}, "structure": {"cell": {"a": 4.229, "b": 13.588, "c": 14.11}, "sites": [["C", "4a", 0.0336, 0.0818, 0.4553], ["C", "4a", 0.093, 0.9507, 0.567], ["C", "4a", 0.0763, 0.5038, 0.8659], ["C", "4a", 0.1389, 0.6356, 0.979], ["C", "4a", 0.1554, 0.9887, 0.4768], ["C", "4a", 0.1823, 0.8832, 0.3403], ["C", "4a", 0.1912, 0.5964, 0.8895], ["H", "4a", 0.069, 0.5694, 0.591], ["H", "4a", 0.1212, 0.4727, 0.7965], ["H", "4a", 0.1771, 0.3623, 0.337], ["H", "4a", 0.1524, 0.1546, 0.7927], ["H", "4a", 0.2318, 0.7072, 0.998], ["O", "4a", 0.1065, 0.3784, 0.1694], ["N", "4a", 0.1724, 0.0658, 0.909], ["Br", "4a", 0.107, 0.1359, 0.3335], ["Br", "4a", 0.2374, 0.823, 0.5976]], "relaxed_in": "r²SCAN+rVV10", "starting_structure": "a measured one from the Crystallography Open Database"}, "ground_state": {"method": "r²SCAN+rVV10", "program": "dft", "energy_above_hull_meV_per_atom": 292, "band_gap_eV": 4.15, "magnetic_order": "none"}, "notes_on_the_results": {"notes": ["The gap with spin–orbit coupling is HSE06's, less the 0.01 eV that the coupling takes from the gap in r²SCAN on this structure."]}, "run_times": {"this_property": ["HSE06 single point with band energies (64 atoms, 6 k-points, bands at 7 k-points): 33 s on 32 vCPUs (Intel Xeon).", "r²SCAN single point (64 atoms, 12 k-points): 54 s on 4 vCPUs (Intel Xeon).", "r²SCAN single point (64 atoms, 48 k-points): 24 s on 16 vCPUs (Intel Xeon).", "r²SCAN single point with band energies, 2 runs (64 atoms, 12 k-points): 23 s (bands at 7 k-points) and 53 s (bands at 72 k-points) on 16 vCPUs (Intel Xeon).", "r²SCAN+SOC single point with band energies (64 atoms, 12 k-points, with a search for the band edges over many further k-points): 5.5 min on 16 vCPUs (Intel Xeon).", "Together these used 2.3 vCPU-hours.", "Of these, the runs added for a study of the band edges with spin–orbit coupling (methods run: r²SCAN, r²SCAN+SOC) used 2.0 vCPU-hours.", "A calculation may also rest on runs that weren't added for it."]}}